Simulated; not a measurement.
{"material": "amorphous Si₂N₂O", "defect": "interstitial F", "method": "These results are calculated by density functional theory, in the hybrid HSE06 unless a key names another functional. The film is modelled by 6 periodic cells, with no surface, which were chosen from 32 for a low energy, a wide gap and few dangling bonds. First the learned potential PET-MAD-S 1.6 quenched 1 from the melt at about 60 K/ps, with springs to keep hot anions from pairing; learned NEP potentials quenched 5 from the melt at about 4 K/ps and a chosen density, with springs against gas molecules, and the learned PET-MAD-S 1.6 annealed those. r²SCAN then aged each by keeping whichever of over 100 local disturbances lowered it, and r²SCAN+rVV10 relaxed it to zero stress. Plain r²SCAN then relaxed its atoms once more. Each site is a random hollow of a cell. The film only relaxes about the defect, and isn't melted or annealed with it, so an impurity that was there during growth may be bonded otherwise. The search can move the defect by a bond or more, and to another place at each charge. Our plane-wave PAW DFT code relaxed each charge at fixed volume and spin, first in r²SCAN (500 eV) from distorted starts and from the neighbouring charges' structures, and then in HSE06 (450 eV) from the best of those, at the k-point (¼, ¼, ¼), with Γ too for the band edges. Spin–orbit coupling and zero-point motion are left out. Charged cells have Kumagai and Oba's correction, and vertical levels that of Gake et al., both in our own code, with the film's dielectric constants from perturbation theory in r²SCAN, at Γ in one to three of its cells.", "known_error": "In our tests, mostly on vacancies, H and main-group guests in oxides and nitrides, a site's thermodynamic level in HSE06 moved by 0.05 eV in VASP at the same structures (root mean square), by 0.2 in a cell four times as large, and by 0.2 with 60% more starts, which moved a mean of six sites by 0.1. Most hardly moved, and a few by 1 eV or more. Those starts moved HSE06's vertical levels by 0.4 eV, and formation energies in both HSE06 and r²SCAN by 0.2, apart from two sites in Si₃N₄. Where we compared them, HSE06's gaps of such cells lay from about 1.5 eV under measured ones (SiO₂ and AlN) to about 1 over (Nb₂O₅), so whether a level near an edge is in a real film's gap isn't settled.", "check_against_measurements": "We found no measured level of an identified defect in an amorphous nitride. In HSE06, eleven vertical levels in amorphous oxides were 0.9 eV from measured absorption, photoemission and detrapping energies (root mean square), which misses our bar of 0.6, though an absorption also has the attraction that these leave out. The error in a change was 1.2 eV, against 2.1 for predicting none. HSE06's thermodynamic levels in two silicate glasses failed against redox potentials in melts: under 80% of pairs were in order, and changes were worse than predicting none. A melt compensates each charge and these cells don't, and the errors follow the defect's charge, by about 1 eV for each unit.", "warnings": [], "definitions": "A level is the Fermi level at which two relaxed charges are equal in energy, whatever barrier lies between them. A vertical level keeps the atoms of its first charge, and has no attraction between electron and hole. Each method's edges are its own highest filled and lowest empty levels of the same cell with nothing added. They can be tail states, and they and the film's own traps can lie on the miscoordinated atoms that a fast quench leaves. U is the level at which a charge gains an electron less that at which it loses one. It is given only at sites where every carrier is on or beside the defect, so its mean needn't be the difference of the mean levels. A carrier counts as spread if under about half of it lies in a sphere of 15 atoms' volume. So small a cell can't hold a shallow, hydrogen-like state. A state with no unpaired electron is spin-restricted. Each method has its own state of each charge, which is the lowest that it found, except that one with a spread carrier has to be 0.7 eV lower to count, and one with a carrier trapped elsewhere 0.5 eV. Charges that weren't tried can be lower, as the film itself can trap further carriers. A bond is any contact within 0.45 Å of the covalent radii's sum that no third atom bridges at over 80°. Formation energies have the Fermi level at the method's own valence edge, and exchange atoms with F₂ molecules. They leave out what the glass itself gained, where undoing the defect shows a gain. An atom's spin or share is that in its Voronoi cell.", "charges_tried": ["0", "−1"], "site": "5 of 6", "place_angstrom": [4.75, 4.8, 5.14], "the_host_cells_atoms_by_number_of_bonds_in_r2scan": {"N": {"2": 1, "3": 41, "4": 2}, "O": {"2": 22}, "Si": {"4": 43, "5": 1}}, "structure_before_relaxing_made_from_the_r2scan_host": {"lattice_angstrom": [[11.337, 0.254, -0.166], [0.25, 10.984, -0.148], [-0.163, -0.148, 10.613]], "positions_angstrom": {"N1": [8.77, 9.13, 2.86], "N2": [8.17, 6.69, 4.06], "N3": [2.21, 6.44, 2.21], "N4": [10.74, 3.15, 1.56], "N5": [10.92, 9.67, 0.27], "N6": [0.51, 2.91, 10.1], "N7": [9.17, 7.46, 9.51], "N8": [11.46, 5.09, 3.51], "N9": [9.17, 4.62, 10.14], "N10": [5.64, 9.97, 2.73], "N11": [2.77, 4.83, 10.33], "N12": [8.68, 7.69, 6.68], "N13": [3.48, 1.18, 2.65], "N14": [6.34, 8.63, 5.38], "N15": [10.79, 10.63, 2.88], "N16": [7.32, 0.22, 6.13], "N17": [9.13, 4.55, 5.44], "N18": [8.39, 0.29, 0.86], "N19": [7.36, 4.24, 8.06], "N20": [2.13, 9.41, 2.17], "N21": [6.39, 2.25, 1.66], "N22": [6.63, 4.73, 0.22], "N23": [3.69, 10.61, 0.24], "N24": [2.83, 3.4, 8.26], "N25": [6.66, 5.74, 5.85], "N26": [4.66, 9.15, 8.93], "N27": [-0.02, 8.02, 7.86], "N28": [7.24, 9.33, 8.19], "N29": [7.6, 2.59, 5.81], "N30": [10.2, 1.32, 5.37], "N31": [10.31, 1.21, 9.96], "N32": [4.44, 4.2, 2.03], "N33": [9.78, 2.94, 7.61], "N34": [3.45, 2.3, 0.21], "N35": [5.73, 0.41, 10.11], "N36": [-0.3, 5.66, 1.09], "N37": [4.19, 8.08, 0.94], "N38": [4.15, 10.43, 4.59], "N39": [1.0, 0.55, 1.45], "N40": [5.65, 1.64, 4.31], "N41": [7.08, 4.03, 3.27], "N42": [8.21, 1.09, 3.54], "N43": [3.41, 0.74, 8.56], "N44": [2.04, 3.66, 2.07], "O45": [8.64, 6.83, 1.38], "O46": [0.62, 1.98, 3.82], "O47": [2.84, 9.79, 6.75], "O48": [6.75, 6.8, 8.35], "O49": [4.02, 7.91, 3.65], "O50": [6.67, 9.06, 0.22], "O51": [5.06, 2.29, 6.97], "O52": [0.52, 1.46, 7.72], "O53": [2.27, 8.54, 9.3], "O54": [2.73, 1.44, 6.12], "O55": [5.36, 10.58, 6.89], "O56": [0.43, 7.13, 10.02], "O57": [11.25, 7.84, 2.88], "O58": [0.29, 3.57, 5.98], "O59": [11.05, 6.5, 5.73], "O60": [10.46, 8.98, 5.14], "O61": [1.41, 10.69, 4.75], "O62": [4.72, 5.31, 7.98], "O63": [9.66, 9.9, 8.8], "O64": [2.25, 6.2, 8.05], "O65": [7.69, 2.3, 9.94], "O66": [6.42, 7.59, 2.35], "Si67": [3.5, 2.73, 1.89], "Si68": [10.39, 7.86, 6.36], "Si69": [8.01, 7.57, 2.63], "Si70": [0.58, 3.35, 2.93], "Si71": [7.11, 1.43, 0.35], "Si72": [10.76, 5.04, 5.11], "Si73": [2.3, 3.22, 9.9], "Si74": [8.93, 10.81, 2.35], "Si75": [6.29, 5.47, 7.53], "Si76": [9.74, 10.73, 10.17], "Si77": [7.59, 3.95, 9.79], "Si78": [2.58, -0.01, 1.77], "Si79": [4.69, 0.44, 3.59], "Si80": [3.08, 7.94, 2.29], "Si81": [6.16, 4.05, 1.64], "Si82": [10.33, 8.99, 3.55], "Si83": [6.17, 1.63, 5.98], "Si84": [8.44, 3.68, 6.85], "Si85": [0.15, 1.75, 0.7], "Si86": [1.32, 7.36, 8.69], "Si87": [10.75, 4.36, 0.34], "Si88": [8.49, 1.17, 5.27], "Si89": [0.49, 6.15, 2.53], "Si90": [9.52, 6.41, 0.11], "Si91": [6.78, 9.85, 6.6], "Si92": [10.94, 2.48, 6.42], "Si93": [6.19, 9.74, 9.46], "Si94": [2.82, 10.85, 5.51], "Si95": [10.83, 2.22, 8.73], "Si96": [7.42, 7.27, 5.51], "Si97": [6.92, 2.29, 3.3], "Si98": [4.01, 0.77, 10.15], "Si99": [7.69, 5.04, 4.53], "Si100": [-0.05, 0.58, 4.32], "Si101": [3.54, 8.89, 10.19], "Si102": [3.5, 2.04, 7.45], "Si103": [8.02, 7.8, 8.29], "Si104": [5.09, 9.05, 4.19], "Si105": [0.59, 9.96, 1.65], "Si106": [10.56, 8.5, 9.36], "Si107": [3.0, 5.06, 1.48], "Si108": [4.04, 10.19, 7.76], "Si109": [3.27, 5.05, 8.63], "Si110": [5.71, 8.76, 1.49], "F111": [4.75, 4.8, 5.14]}}, "gap_in_hse06_ev": 4.71, "gap_in_r2scan_ev": 3.81, "levels": [{"charges": "0/−1", "above_valence_edge_in_hse06_ev": 0.93, "below_conduction_edge_in_hse06_ev": 3.78, "above_valence_edge_in_r2scan_ev": 0.37, "notes_on_hse06": ["Here a carrier lies mainly on the film's atoms beyond the defect's first neighbours at charge 0, in a trap that the film has anyway or that the defect made."]}], "states_in_hse06": [{"charge": "0", "unpaired_electrons": 1, "carriers": "some trapped elsewhere in the film", "lowest_of_the_charges_tried_at_fermi_levels": "below 0.93 eV", "formation_energy_in_hse06_ev": -2.45, "formation_energy_in_r2scan_ev": -2.71, "bonds_of_the_added_F": "Si at 1.58 Å", "atoms_with_most_spin": [{"atom": "N11", "spin": 0.83, "from_the_added_atom_angstrom": 4.7, "bonds": "Si at 1.73, Si at 1.74 Å"}], "unpaired_electrons_tried_in_either_method": [1], "starts": {"HSE06": 2, "r²SCAN": 30}, "largest_force_ev_per_angstrom": 0.01, "relaxed_positions_of_atoms_that_moved_over_0.15_angstrom": {"N11": [2.66, 4.87, 10.62], "N44": [2.08, 3.6, 2.3], "O53": [2.34, 8.4, 9.25], "O62": [4.71, 5.35, 7.72], "O64": [2.11, 6.08, 7.98], "Si107": [2.95, 5.02, 1.74], "Si109": [3.18, 4.96, 7.5], "F111": [2.98, 4.79, 5.94]}}, {"charge": "−1", "unpaired_electrons": 0, "lowest_of_the_charges_tried_at_fermi_levels": "above 0.93 eV", "formation_energy_in_hse06_ev": -1.52, "formation_energy_in_r2scan_ev": -2.34, "correction_included_in_hse06_ev": 0.2, "bonds_of_the_added_F": "Si at 1.59 Å", "unpaired_electrons_tried_in_either_method": [0], "starts": {"HSE06": 1, "r²SCAN": 18}, "largest_force_ev_per_angstrom": 0.006, "relaxed_positions_of_atoms_that_moved_over_0.15_angstrom": {"N11": [2.57, 4.93, 10.55], "N44": [2.07, 3.61, 2.26], "O53": [2.33, 8.39, 9.27], "O62": [4.72, 5.36, 7.72], "O64": [2.12, 6.11, 7.92], "Si73": [2.41, 3.45, 9.89], "Si109": [3.18, 4.96, 7.5], "F111": [3.01, 4.78, 5.94]}}]}